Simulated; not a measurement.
{"material": "amorphous Al₃O₃N", "defect": "Ga in place of Al", "method": "These results are calculated by density functional theory, in the hybrid HSE06 unless a key names another functional. The film is modelled by 6 periodic cells, with no surface, which were chosen from 12 for a low energy and a wide gap. First the learned potential PET-MAD-S 1.6 quenched them from the melt at about 60 K/ps, with springs to keep hot anions from pairing. r²SCAN then aged each by keeping whichever of over 100 local disturbances lowered it, and r²SCAN+rVV10 relaxed it to zero stress. Plain r²SCAN then relaxed its atoms once more. Each site is a random Al atom of a cell. The film only relaxes about the defect, and isn't melted or annealed with it, so an impurity that was there during growth may be bonded otherwise. Our plane-wave PAW DFT code relaxed each charge at fixed volume and spin, first in r²SCAN (500 eV) from distorted starts and from the neighbouring charges' structures, and then in HSE06 (450 eV) from the best of those, at the k-point (¼, ¼, ¼), with Γ too for the band edges. Spin–orbit coupling and zero-point motion are left out. Charged cells have Kumagai and Oba's correction, and vertical levels that of Gake et al., both in our own code, with the film's dielectric constants from perturbation theory in r²SCAN, at Γ in one to three of its cells.", "known_error": "In our tests, mostly on vacancies, H and main-group guests in oxides and nitrides, a site's thermodynamic level in HSE06 moved by 0.05 eV in VASP at the same structures (root mean square), by 0.2 in a cell four times as large, and by 0.2 with 60% more starts, which moved a mean of six sites by 0.1. Most hardly moved, and a few by 1 eV or more. Those starts moved HSE06's vertical levels by 0.4 eV, and formation energies in both HSE06 and r²SCAN by 0.2, apart from two sites in Si₃N₄. Where we compared them, HSE06's gaps of such cells lay from about 1.5 eV under measured ones (SiO₂ and AlN) to about 1 over (Nb₂O₅), so whether a level near an edge is in a real film's gap isn't settled.", "check_against_measurements": "We found no measured level of an identified defect in an amorphous nitride. In HSE06, eleven vertical levels in amorphous oxides were 0.9 eV from measured absorption, photoemission and detrapping energies (root mean square), which misses our bar of 0.6, though an absorption also has the attraction that these leave out. The error in a change was 1.2 eV, against 2.1 for predicting none. HSE06's thermodynamic levels in two silicate glasses failed against redox potentials in melts: under 80% of pairs were in order, and changes were worse than predicting none. A melt compensates each charge and these cells don't, and the errors follow the defect's charge, by about 1 eV for each unit.", "definitions": "A level is the Fermi level at which two relaxed charges are equal in energy, whatever barrier lies between them. A vertical level keeps the atoms of its first charge, and has no attraction between electron and hole. Each method's edges are its own highest filled and lowest empty levels of the same cell with nothing added. They can be tail states, and they and the film's own traps can lie on the miscoordinated atoms that a fast quench leaves. U is the level at which a charge gains an electron less that at which it loses one. It is given only at sites where every carrier is on or beside the defect, and the spin on the Ga changes in both steps with no bond between anions made or broken, so its mean needn't be the difference of the mean levels. A carrier counts as spread if under about half of it lies in a sphere of 15 atoms' volume. So small a cell can't hold a shallow, hydrogen-like state. A state with no unpaired electron is spin-restricted. Each method has its own state of each charge, which is the lowest that it found, except that one with a spread carrier has to be 0.7 eV lower to count, and one with a carrier trapped elsewhere 0.5 eV. Charges that weren't tried can be lower, as the film itself can trap further carriers. A bond is any contact within 0.45 Å of the covalent radii's sum that no third atom bridges at over 80°. Formation energies have the Fermi level at the method's own valence edge, and exchange atoms with α-Ga and fcc Al. They leave out what the glass itself gained, where undoing the defect shows a gain. If the Ga held all the change, its formal valence would be the charge plus 3. An atom's spin or share is that in its Voronoi cell.", "charges_tried": ["+1", "0", "−1", "−2"], "site": "3 of 6", "place_angstrom": [9.18, 1.27, 5.56], "bonds_of_the_Al_that_was_there_in_r2scan": "O at 1.74, O at 1.77, O at 1.79, O at 1.93, O at 1.95 Å", "the_host_cells_atoms_by_number_of_bonds_in_r2scan": {"Al": {"4": 30, "5": 18}, "N": {"4": 16}, "O": {"2": 2, "3": 42, "4": 4}}, "structure_before_relaxing_made_from_the_r2scan_host": {"lattice_angstrom": [[10.847, -0.147, 0.051], [-0.147, 10.408, 0.004], [0.052, 0.003, 10.588]], "positions_angstrom": {"Al1": [5.86, 2.33, 2.82], "Al2": [1.14, 2.17, 2.41], "Al3": [4.69, 9.88, 2.21], "Al4": [3.04, 9.25, 5.79], "Al5": [9.52, 7.9, 7.76], "Al6": [4.68, 2.75, 0.03], "Al7": [5.92, 0.43, 5.23], "Al8": [10.06, 4.05, 5.0], "Al9": [2.42, 0.37, 0.4], "Al10": [1.99, 4.56, 0.81], "Al11": [1.47, 9.47, 2.86], "Al12": [9.42, 0.14, 8.49], "Al13": [7.47, 4.76, 3.58], "Al14": [8.58, 6.96, 5.3], "Al15": [4.9, 5.18, 2.05], "Al16": [6.89, 4.05, 8.96], "Al17": [5.64, 7.98, 4.81], "Al18": [2.44, 7.37, 8.73], "Al19": [6.34, 5.87, 6.72], "Al20": [0.89, 0.47, 5.05], "Al21": [10.2, 4.46, 2.13], "Al22": [5.68, 1.52, 8.08], "Al23": [4.37, 9.82, 9.83], "Al24": [8.96, 5.16, 7.71], "Al25": [10.89, 2.48, 7.29], "Al26": [6.15, 7.39, 1.9], "Al27": [7.28, 9.1, 10.59], "Al28": [8.81, 2.18, 2.23], "Al29": [2.03, 5.33, 3.52], "Al30": [9.88, 5.41, 10.22], "Al31": [7.65, 1.55, 0.05], "Al32": [7.11, 3.13, 5.82], "Al33": [10.86, 2.39, 10.4], "Al34": [1.05, 7.64, 5.66], "Al35": [4.49, 4.1, 4.77], "Al36": [3.51, 6.43, 6.39], "Al37": [8.67, 9.84, 3.88], "Al38": [9.2, 7.65, 2.17], "Al39": [1.35, 4.98, 6.85], "Al40": [6.47, 8.73, 7.71], "Al41": [3.14, 1.87, 6.47], "Al42": [3.14, 7.53, 0.86], "Al43": [1.42, 9.88, 8.01], "Al44": [0.61, 7.22, 1.1], "Al45": [10.03, 10.27, 1.04], "Al46": [3.24, 3.97, 8.44], "Al47": [5.34, 6.79, 9.55], "N48": [9.84, 6.17, 1.33], "N49": [2.04, 6.25, 1.81], "N50": [10.41, 4.31, 6.87], "N51": [2.11, 8.34, 7.2], "N52": [4.8, 6.65, 0.9], "N53": [2.94, 9.36, 1.62], "N54": [2.71, 5.7, 8.02], "N55": [0.28, 4.31, 0.18], "N56": [7.26, 4.31, 7.17], "N57": [1.93, 5.99, 5.39], "N58": [0.84, 1.2, 0.79], "N59": [6.37, 2.37, 9.6], "N60": [6.18, 3.52, 4.22], "N61": [-0.07, 8.85, 1.8], "N62": [8.71, -0.05, 10.26], "N63": [1.57, 9.09, 4.64], "O64": [4.05, 1.11, 0.27], "O65": [1.88, 3.29, 7.37], "O66": [5.08, 3.45, 1.61], "O67": [7.68, 0.53, 4.61], "O68": [6.18, 9.21, 5.92], "O69": [4.01, 10.74, 5.91], "O70": [8.46, 3.96, 2.39], "O71": [9.21, 0.36, 2.44], "O72": [1.53, 0.82, 3.41], "O73": [4.01, 7.81, 5.34], "O74": [1.78, 0.65, 6.67], "O75": [6.71, 6.66, 5.12], "O76": [5.5, 5.04, 9.3], "O77": [10.02, 6.49, 8.78], "O78": [7.69, 8.11, 1.38], "O79": [3.37, 2.87, 5.1], "O80": [7.11, 1.71, 1.76], "O81": [9.13, 1.43, 7.29], "O82": [5.59, 9.62, 0.63], "O83": [3.95, 8.03, 9.59], "O84": [6.5, 5.83, 2.6], "O85": [10.93, 1.62, 8.85], "O86": [5.53, 8.53, 3.12], "O87": [6.33, 1.68, 6.46], "O88": [3.89, 5.17, 3.5], "O89": [9.89, 10.2, 5.06], "O90": [8.23, 9.2, 7.74], "O91": [0.24, 4.96, 3.65], "O92": [4.14, 2.42, 7.94], "O93": [1.62, 7.53, 10.26], "O94": [5.42, 7.16, 7.59], "O95": [10.42, 2.67, 2.74], "O96": [10.18, 7.5, 6.08], "O97": [-0.25, 9.47, 8.3], "O98": [6.72, 7.94, 9.44], "O99": [3.24, 3.76, 10.23], "O100": [8.67, 2.87, 5.01], "O101": [8.14, 6.7, 7.09], "O102": [2.55, 10.19, 9.34], "O103": [8.51, 4.61, 9.43], "O104": [8.79, 5.36, 4.62], "O105": [0.13, 2.18, 5.47], "O106": [5.47, 10.18, 8.47], "O107": [4.74, 5.15, 6.16], "O108": [8.63, 8.07, 3.82], "O109": [5.2, 0.76, 3.4], "O110": [9.16, 2.33, 0.44], "O111": [2.15, 3.59, 2.28], "Ga112": [9.18, 1.27, 5.56]}}, "gap_in_hse06_ev": 4.9, "gap_in_r2scan_ev": 3.96, "levels": [{"charges": "+1/0", "above_valence_edge_in_hse06_ev": 1.02, "below_conduction_edge_in_hse06_ev": 3.88, "above_valence_edge_in_r2scan_ev": 0.4, "notes_on_hse06": ["Here a carrier lies mainly on the film's atoms beyond the defect's first neighbours at charge +1, in a trap that the film has anyway or that the defect made."]}, {"charges": "0/−1", "above_valence_edge_in_hse06_ev": 5.05, "below_conduction_edge_in_hse06_ev": -0.15, "above_valence_edge_in_r2scan_ev": 4.23, "notes_on_hse06": ["Here it lies above the conduction edge, so charge −1 is at best metastable."]}, {"charges": "−1/−2", "above_valence_edge_in_hse06_ev": 3.27, "below_conduction_edge_in_hse06_ev": 1.62, "above_valence_edge_in_r2scan_ev": 2.56}, {"charges": "0/−2", "above_valence_edge_in_hse06_ev": 4.16, "below_conduction_edge_in_hse06_ev": 0.74, "above_valence_edge_in_r2scan_ev": 3.39}], "vertical_levels": [{"from_charge": "−1", "to_charge": "0", "above_valence_edge_in_hse06_ev": 1.54, "below_conduction_edge_in_hse06_ev": 3.36}, {"from_charge": "−1", "to_charge": "−2", "above_valence_edge_in_hse06_ev": 4.92, "below_conduction_edge_in_hse06_ev": -0.02, "notes_on_hse06": ["Here it lies within the conduction band."]}, {"from_charge": "−2", "to_charge": "−1", "above_valence_edge_in_hse06_ev": 1.74, "below_conduction_edge_in_hse06_ev": 3.15}], "u_by_charge_in_hse06_ev": {"−1": -1.78}, "states_in_hse06": [{"charge": "+1", "unpaired_electrons": 1, "carriers": "some trapped elsewhere in the film", "lowest_of_the_charges_tried_at_fermi_levels": "below 1.02 eV", "formation_energy_in_r2scan_ev": 2.81, "correction_included_in_hse06_ev": 0.25, "bonds_of_the_added_Ga": "O at 1.79, O at 1.83, O at 1.84, O at 1.94, O at 2.26 Å", "atoms_with_most_spin": [{"atom": "N57", "spin": 0.79, "from_the_added_atom_angstrom": 5.9, "bonds": "Al at 1.90, Al at 1.93, Al at 2.02 Å"}], "other_minima": [{"uncorrected_energy_over_this_in_hse06_ev": 0.73, "unpaired_electrons": 1, "carriers": "on or beside the defect"}], "unpaired_electrons_tried_in_either_method": [1], "starts": {"HSE06": 3, "r²SCAN": 9}, "largest_force_ev_per_angstrom": 0.041, "relaxed_positions_of_atoms_that_moved_over_0.15_angstrom": {"Al8": [10.12, 3.9, 5.01], "Al36": [3.87, 6.57, 6.69], "N57": [1.75, 5.98, 5.28], "O67": [7.6, 0.38, 4.57], "Ga112": [9.0, 1.16, 5.66]}}, {"charge": "0", "unpaired_electrons": 0, "lowest_of_the_charges_tried_at_fermi_levels": "above 1.02 eV and below 4.16 eV", "formation_energy_in_r2scan_ev": 3.21, "bonds_of_the_added_Ga": "O at 1.80, O at 1.84, O at 1.85, O at 1.97, O at 2.12 Å", "unpaired_electrons_tried_in_either_method": [0], "starts": {"HSE06": 1, "r²SCAN": 9}, "largest_force_ev_per_angstrom": 0.03}, {"charge": "−1", "unpaired_electrons": 1, "carriers": "on or beside the defect", "formation_energy_in_r2scan_ev": 7.44, "correction_included_in_hse06_ev": 0.06, "bonds_of_the_added_Ga": "O at 1.87, O at 1.89, O at 2.08, O at 2.10 Å", "atoms_with_most_spin": [{"atom": "Ga112", "spin": 0.49}], "unpaired_electrons_tried_in_either_method": [1], "starts": {"HSE06": 1, "r²SCAN": 14}, "largest_force_ev_per_angstrom": 0.03, "relaxed_positions_of_atoms_that_moved_over_0.15_angstrom": {"Al8": [10.1, 3.89, 4.98], "Al12": [9.37, 0.0, 8.59], "Al25": [11.24, 2.56, 7.36], "Al33": [10.87, 2.45, 10.18], "Al39": [1.38, 5.03, 6.67], "Al46": [2.81, 3.75, 8.5], "N55": [0.21, 4.32, 0.33], "O65": [2.09, 3.38, 6.74], "O76": [5.75, 5.1, 9.52], "O79": [3.69, 2.67, 4.9], "O81": [10.08, 1.62, 8.5], "O85": [12.13, 2.76, 8.94], "O99": [3.31, 3.91, 10.27], "O103": [8.62, 4.51, 9.39], "Ga112": [9.06, 1.15, 5.88]}}, {"charge": "−2", "unpaired_electrons": 0, "carriers": "on or beside the defect", "lowest_of_the_charges_tried_at_fermi_levels": "above 4.16 eV", "formation_energy_in_r2scan_ev": 9.99, "correction_included_in_hse06_ev": 0.52, "bonds_of_the_added_Ga": "O at 1.95, O at 1.96, O at 2.11, Al at 2.54 Å", "unpaired_electrons_tried_in_either_method": [0, 2], "starts": {"HSE06": 1, "r²SCAN": 31}, "largest_force_ev_per_angstrom": 0.029, "relaxed_positions_of_atoms_that_moved_over_0.15_angstrom": {"Al8": [10.19, 3.68, 4.99], "Al24": [9.05, 5.03, 7.68], "Al25": [11.32, 2.53, 7.36], "Al33": [10.9, 2.45, 10.16], "Al39": [1.38, 5.04, 6.69], "Al46": [2.86, 3.81, 8.51], "N55": [0.2, 4.32, 0.36], "O65": [2.18, 3.43, 6.77], "O67": [7.52, 0.37, 4.57], "O74": [1.73, 0.77, 6.76], "O76": [5.75, 5.09, 9.53], "O79": [3.72, 2.66, 4.9], "O81": [10.24, 1.61, 8.61], "O85": [12.2, 2.84, 8.97], "O90": [8.19, 9.01, 7.79], "O95": [10.39, 2.67, 2.91], "O99": [3.34, 3.95, 10.29], "O100": [8.69, 2.66, 5.14], "O101": [8.24, 6.57, 7.07], "O103": [8.63, 4.49, 9.4], "O105": [0.29, 2.28, 5.5], "Ga112": [8.84, 0.97, 6.11]}}]}